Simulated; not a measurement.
{"formula": "Ru2AlSn", "space_group": "Fm-3m", "property": "orbital make-up of the electronic states", "method": {"name": "r²SCAN, with Löwdin's projections of the states", "program": "our DFT code", "known_error": "In our tests on 61 crystals, our DFT code and VASP agreed within 0.05 eV on a centre and 1 point on a share nine times in ten, but another choice of orbitals often changes a share by 10 to 60% of itself, and typically moves a centre by 0.1 eV, or by 0.3 for an early metal's d and 0.7 for a metal's p."}, "notes": ["Our DFT code projects the states on free atoms' orbitals, made orthogonal by Löwdin's method, and our own script averages over energy, so counts and shares are approximate.", "A shell's centre is the mean energy of the middle 80% of its filled states, over all its element's atoms, and its marks are the means around their 10% and 90% points. Its count includes its share of the bonds, so a formally empty shell has one too.", "Energies are from the Fermi level, and states are counted down to −12 eV, or −17 for Al 3p, Sn 5s and Sn 5p. A shell may have gaps between its marks, so its centre is a mean and needn't be a level. Weight in a distant band can pull a mark far out, and the centre too.", "Densities of states are of both spins, and are converged to about 5%, except beside narrow peaks and in dips. Those at the Fermi level are averaged over about 0.1 eV, so beside a steep edge they take in its tail.", "The rest of the states lies in shells that aren't named, such as most elements' outer s, or in no orbital, as between the atoms. Most metals' empty p shells aren't projected on, so their neighbours' counts and shares take in part of that weight.", "These states are calculated without spin–orbit coupling, which would split Sn 5p."], "structure": {"cell": {"a": 6.186}, "sites": [["Ru", "8c", 0.25, 0.25, 0.25], ["Al", "4a", 0, 0, 0], ["Sn", "4b", 0.5, 0.5, 0.5]], "relaxed_in": "r²SCAN", "starting_structure": "a calculated one from the Alexandria database"}, "values": {"filled_shells": {"Ru 4d": {"electrons_per_atom": 7.7, "centre_eV": -2.1, "lower_mark_eV": -4.9, "upper_mark_eV": -0.5}, "Al 3p": {"electrons_per_atom": 2.0, "centre_eV": -4.0, "lower_mark_eV": -8.8, "upper_mark_eV": -1.1}, "Sn 5s": {"electrons_per_atom": 1.1, "centre_eV": -8.78, "lower_mark_eV": -10.2, "upper_mark_eV": -5.9}, "Sn 5p": {"electrons_per_atom": 2.4, "centre_eV": -4.35, "lower_mark_eV": -6.9, "upper_mark_eV": -1.6}}, "states_at_the_fermi_level_per_eV_per_atom": 0.31, "mean_states_per_eV_per_atom_in_ranges_from_the_fermi_level": {"−1.5 to 0 eV": 1.15, "−0.3 to 0 eV": 0.66, "0 to 0.3 eV": 0.24, "0 to 1.5 eV": 0.2}, "shares_at_the_fermi_level_percent": {"Ru 4d": 77, "Sn 5p": 8, "Al 3p": 7, "the rest": 7}, "states_at_the_fermi_level_per_eV_per_atom_of_its_element": {"Ru 4d": 0.48, "Al 3p": 0.092, "Sn 5s": 0.005, "Sn 5p": 0.1}}, "ground_state": {"method": "r²SCAN", "program": "our DFT code", "energy_above_hull_meV_per_atom": 4, "magnetic_order": "none"}, "notes_on_the_results": {"notes": ["Within 1.5 eV of the Fermi level the density of states, per eV and atom and averaged over about 0.1 eV, is highest (1.63) at −0.95 eV. It stays above half of that from −2.23 to −0.23 eV, which reaches beyond those 1.5 eV. Within 1.5 eV of the Fermi level it is lowest (0.13) at +1.00 eV."]}, "run_times": {"this_property": ["Our DFT code, r²SCAN single point with density of states (4 atoms, 10×10×10 k-mesh, 18×18×18 k-mesh for the density of states): 11 s on 4 vCPUs (AMD EPYC)."]}}